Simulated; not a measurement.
{"formula": "BaPa2S6", "space_group": "P-31m", "property": "effective masses", "method": {"name": "r²SCAN+rVV10 without spin–orbit coupling or phonons, as the bare bands' conductivity masses, averaged over each edge's carriers at 300 K", "program": "The DFT code and BoltzTraP2 26.3.1"}, "notes": ["A carrier's mass is the harmonic mean over directions.", "The distance to the next band is the least at one k-point, among the states within 0.1 eV of the edge.", "A density-of-states mass gives the effective density of states at 300 K, and can lie under the conductivity mass where a band isn't parabolic.", "In reality an actinide's 5f bands are much changed by spin–orbit coupling and by correlation, which are left out, so the figures for any edge that is made of them are only a rough guide.", "The remaining notes are on the crystal's structure and ground state.", "Few compounds of Pa have been made, so a missing competing phase is likelier than usual.", "The gap in r²SCAN+rVV10 is typically 20 to 30% too narrow, by our tests.", "With spin–orbit coupling a gap in r²SCAN+rVV10 is usually too narrow, so it needn't be nearer the real one than the gap without."], "caution": "Some of these results are doubtful; see the notes after them.", "values": {"electron_mass_mₑ": 8.1, "electron_masses_by_direction_mₑ": {"in the ab plane": 7.1, "along c": 11}, "electron_density_of_states_mass_mₑ": 6.4, "effective_density_of_conduction_states_at_300_K_per_cm3": 4.1e+20, "conduction_bottom_at": "A", "distance_to_the_next_conduction_band_eV": 0.0, "hole_mass_mₑ": 0.92, "hole_masses_by_direction_mₑ": {"in the ab plane": 0.78, "along c": 1.4}, "hole_density_of_states_mass_mₑ": 0.9, "effective_density_of_valence_states_at_300_K_per_cm3": 2.1e+19, "valence_top_at": "Γ", "distance_to_the_next_valence_band_eV": 0.33}, "structure": {"cell": {"a": 7.009, "c": 6.358}, "sites": [["Ba", "1a", 0, 0, 0], ["Pa", "2d", "1/3", "2/3", 0.5], ["S", "6k", 0.38, 0, 0.2692]], "relaxed_in": "r²SCAN+rVV10", "starting_structure": "a calculated one from the Open Quantum Materials Database"}, "ground_state": {"method": "r²SCAN+rVV10", "program": "dft", "energy_above_hull_meV_per_atom": 18, "magnetic_order": "none"}, "notes_on_the_results": {"notes": ["HSE06 puts the conduction bottom at Γ, so the electrons' masses may differ from these.", "The remaining notes are on the crystal's structure and ground state.", "Another structure of this formula, one built by analogy with a form of Pa₂SnS₆, in space group C2/c, lies 15 meV per atom below the crystal."], "on_the_method": {"known_error": "We have no test on bands as narrow as its electrons', whose masses depend strongly on the functional, and whose real carriers often hop as small polarons."}}, "run_times": {"this_property": ["r²SCAN+rVV10 single point with band energies (9 atoms, 4×4×4 k-mesh, bands at 37 k-points): 18 s on 4 vCPUs (Intel Xeon).", "r²SCAN+rVV10 single point with band energies, 4 runs (9 atoms, 4×4×4 k-mesh): from 7 s to 23 s (both of those: bands at 320 k-points) on 16 vCPUs, summing to 48 s.", "BoltzTraP2, band interpolation and Boltzmann transport (9 atoms, 12 bands, 230 irreducible k-points): 8 s on 4 vCPUs (AMD EPYC).", "Together these used 15 vCPU-minutes."]}}